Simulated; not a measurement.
{"formula": "Y3Ir2Sn4", "space_group": "C2/m", "property": "Mössbauer parameters", "of": {"nucleus": "119Sn"}, "method": {"name": "r²SCAN", "program": "dft", "known_error": "In our tests its isomer shifts missed 27 measured ones by 0.12 mm/s on average, and its splittings were typically a quarter off, and too large for tin(II)."}, "notes": ["The parameters are for atoms at rest. Velocities are for the γ ray of 23.87 keV. The splitting has the sign of eQVzz, for the excited level's tabulated quadrupole moment Q of −132 mb (Stone, IAEA, INDC(NDS)-0833, 2021). A site's number counts its element's sites in the structure's order.", "The isomer shift is against CaSnO₃ or SnO₂, from the density at the nucleus by a straight line that is fitted to the measured shifts of 27 sites. How well it ranks similar crystals hasn't been tested.", "Spin–orbit coupling is left out, which can move the gradients at and beside Ir and Sn. In our tests it moved some heavy elements' by next to nothing, and Bi's in Bi₂Se₃ by over half."], "structure": {"cell": {"a": 11.425, "b": 4.503, "c": 8.657, "beta": 107.72}, "sites": [["Y", "2a", 0, 0, 0], ["Y", "4i", 0.3639, 0, 0.3136], ["Ir", "4i", 0.3006, 0, 0.6205], ["Sn", "4i", 0.0812, 0, 0.3878], ["Sn", "4i", 0.3017, 0, 0.9268]], "relaxed_in": "r²SCAN", "starting_structure": "a guess, made by putting other elements into a known structure and scaling its cell"}, "values": {"sites": {"Sn1": {"isomer_shift_mm_per_s": 1.67, "quadrupole_splitting_mm_per_s": -1.23, "Vzz_1e21_V_per_m2": 13.9, "asymmetry": 0.67, "Vzz_axis": "at 70° to its shortest bond (to Ir)"}, "Sn2": {"isomer_shift_mm_per_s": 1.88, "quadrupole_splitting_mm_per_s": 1.54, "Vzz_1e21_V_per_m2": -18.6, "asymmetry": 0.07, "Vzz_axis": "at 37° to its shortest bond (to Ir)"}}, "mean_isomer_shift_mm_per_s": 1.77}, "ground_state": {"method": "r²SCAN", "program": "dft", "energy_above_hull_meV_per_atom": 88, "magnetic_order": "none"}, "notes_on_the_results": {"notes": ["By Löwdin's projections, Sn1's valence shell holds 1.36 s and 2.96 p electrons, of which the p orbital along the axis of Vzz holds 0.89 electrons, and the two across it 1.03 each on average; Sn2's valence shell holds 1.37 s and 2.95 p electrons, of which the p orbital along the axis of Vzz holds 1.14 electrons, and the two across it 0.91 each on average. These counts move charge from anions to cations, so they compare only between sites with like neighbours, and to about 0.03 electron. In our tests such counts followed large changes of a gradient, but not always those of about 10%. In a few test crystals an s electron was worth about +3.6 mm/s of shift, and a p electron −0.4."]}, "run_times": {"this_property": ["r²SCAN single point with electric field gradients, 2 runs (9 atoms): 23 s (972 k-points) and 49 s (1,920 k-points) on 16 vCPUs (Intel Xeon).", "r²SCAN single point (9 atoms, 480 k-points): 25 s on 16 vCPUs (Intel Xeon).", "Together these used 26 vCPU-minutes."]}}